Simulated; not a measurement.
{"formula": "MgTiIr4Zn2", "space_group": "P4/mmm", "property": "optical response and colour of a metal", "method": {"name": "r²SCAN", "program": "dft", "known_error": "In our tests on 21 metals, its reflectance near 633 nm missed the measured one by 4 percentage points in the median, but by 19 to 28 in copper, TiN and AuAl₂, and in an earlier test by 38 in VN."}, "notes": ["The spectrum is that of independent particles, without local fields or spin–orbit coupling. The free electrons' damping isn't calculated, but taken as 0.1 eV. The transitions between bands are smeared by 0.1 eV, and their lifetimes, which would smooth peaks and dips, are left out.", "A reflectance is a flat surface's at normal incidence, and the colour is that of its mirror reflection in daylight. They and ε are means over polarisations. The film is free-standing and has that mean ε, and the sunlight is AM1.5G. The sphere is far smaller than the wavelength, and a value for a range is a mean over photon energy. The dip is the lowest clear local minimum from 390 to 750 nm, and its place is only rough.", "The lowest plasmon is taken as the first energy at which ε₁ rises through zero with an ε₂ under 2, or under 5 if that zero is sharp. The strongest peak of energy loss can lie far higher. Over 8 eV ε₁ often grazes zero, so the plasmon can be many eV wide, and another zero could have counted. Its energy hasn't been tested against measurement."], "values": {"unscreened_plasma_energy_of_free_electrons_eV": 5.58, "polarisation_of_plasmon_and_onset": "none, as they are those of the mean ε", "lowest_plasmon_eV": 16.97, "interband_onset_eV": null, "reflectance_percent": {"450 nm": 54, "550 nm": 53, "633 nm": 48, "650 nm": 48}, "permittivity_at_633_nm": {"ε1": 8.0, "ε2": 19}, "dip_in_reflectance": {"wavelength_nm": 650, "reflectance_percent": 48}, "interband_ε2": {"0.5 eV": 43, "0.75 eV": 24, "1 eV": 17, "1.25 eV": 17, "1.5 eV": 20, "2 eV": 19, "3 eV": 18, "5 eV": 7.8}, "colour_CIELAB": {"L*": 77, "a*": -4, "b*": -2, "C*": 4}, "sunlight_absorbed_by_an_opaque_piece_percent": 43, "daylight_through_a_10_nm_film_percent": 19, "width_of_hyperbolic_range_eV": 0.0, "absorption_of_a_small_sphere_in_water_um2_per_um3": {"400 to 700 nm": 11, "700 to 1350 nm": 6.6}, "mean_interband_ε2_from_800_to_2500_nm": 22}, "structure": {"cell": {"a": 4.298, "c": 6.083}, "sites": [["Mg", "1a", 0, 0, 0], ["Ti", "1d", 0.5, 0.5, 0.5], ["Ir", "4i", 0, 0.5, 0.2527], ["Zn", "1b", 0, 0, 0.5], ["Zn", "1c", 0.5, 0.5, 0]], "relaxed_in": "r²SCAN", "starting_structure": "a calculated one from the Open Quantum Materials Database"}, "ground_state": {"method": "r²SCAN", "program": "dft", "energy_above_hull_meV_per_atom": 31, "magnetic_order": "none"}, "notes_on_the_results": {"notes": ["The mean ε₁ first rises through zero at 1.29 eV, but with an ε₂ of 19 that is too damped to count as a plasmon. The lowest zero that is sharp, or has little loss, is the plasmon at 16.97 eV.", "Up to 8 eV, the mean ε₂ of the transitions between bands has a local peak of 25 at 2.6 eV. It is already over 1 at 0.3 eV, the lowest energy that is looked at, so no onset is given. A clear window, in which it stays under 1 just above the plasmon, is looked for only where the plasmon lies under 5 eV.", "At 633 nm, depending on the polarisation, it reflects 50% across c and 44% along c, a contrast of 7 points by the unrounded values.", "The absorption of a small sphere of it in water has no strong, clear peak between 0.5 and 5 eV, but rises to 66 μm² per μm³ by 5 eV. The sphere's plasmon needs ε₁ near −3.5 and a small ε₂.", "From 1.27 eV to 1.66 eV, ε₁ is negative for one polarisation and positive for another, and that is the widest of several such stretches. But to count as hyperbolic it has to be larger in size than ε₂ in both, and no such range is 0.05 eV wide. Within that stretch it comes nearest at 1.52 eV, where ε is 6.1 + 21i across c and −4.4 + 20i along c."]}, "run_times": {"this_property": ["r²SCAN single point with independent-particle optics (8 atoms, 490 k-points, 245-point k-mesh for the optics, 119 bands, k·p interpolation between the k-points): 92 s on 4 vCPUs (Intel Xeon)."]}}